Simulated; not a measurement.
{"formula": "Sr2AuAl7", "space_group": "P-4m2", "property": "relaxed structure and formation energy", "method": {"name": "r²SCAN", "program": "dft", "known_error": "On alloys and other crystals with few anions or none in our tests, it missed measured formation enthalpies by 0.05 eV per atom and volumes by 1.5% on average. Its competing phases and elements may have used any of our builds. Put on one zero, their energies agreed within 0.13 meV per atom in nine of ten, but about one magnetic run in fifty ended in another state."}, "notes": ["A learned potential took the relaxation's first steps, and DFT finished it. No distortion of lower symmetry was looked for, except any that an order of spins or orbitals brings, so the crystal may be unstable against one.", "The values with spin–orbit coupling rest on a further run, with no atom moved. All the others leave it out.", "The hull is built from a list of measured and predicted phases of these elements, in the same method. Most of those were relaxed by a learned potential and then loosely by DFT, which in a few left the potential's cell as it was.", "In our tests the cohesive energies of 22 transition metals missed by 0.4 eV per atom on average, and a compound carries its elements' errors in proportion.", "The states at the Fermi level are averaged over about 0.1 eV.", "A label such as Al1 counts that element's sites, in the structure's order.", "The formation energy is relative to fcc Sr (ferromagnetic in r²SCAN, unlike the real metal; the moments lower that metal by about 8 meV per Sr atom), fcc Au and fcc Al."], "values": {"formation_energy_eV_per_atom": -0.364, "energy_above_hull_meV_per_atom": 44, "cohesive_energy_eV_per_atom": 3.58, "band_gap_eV": 0.0, "states_at_fermi_level_per_eV_per_atom": 0.23, "unenhanced_sommerfeld_coefficient_mJ_per_K2_per_mol_of_atoms": 0.53, "density_g_per_cm3": 4.29, "volume_Å3_per_atom": 21.73, "magnetic_order": "none", "formation_energy_with_spin_orbit_eV_per_atom": -0.371, "band_gap_with_spin_orbit_eV": 0.0, "states_at_fermi_level_with_spin_orbit_per_eV_per_atom": 0.22, "dimensions_of_bonding": 3, "is_polar": false, "nearest_neighbours_Å": {"Al–Al": 2.63, "Au–Al": 2.63, "Sr–Al": 3.36}, "neighbours": {"Sr": "14 Al (8 at 3.36, 2 at 3.55 and 4 at 3.62 Å) and 2 Au at 3.55 Å", "Au": "8 Al (4 at 2.63 and 4 at 3.09 Å) and 4 Sr at 3.55 Å [distorted cuboctahedron]", "Al1": "4 Al at 2.63 Å, 4 Au at 3.09 Å and 4 Sr at 3.55 Å [distorted cuboctahedron]", "Al2 and Al3": "8 Al (4 at 2.69 and 4 at 3.09 Å) and 4 Sr at 3.62 Å [distorted cuboctahedron]", "Al4": "5 Al (1 at 2.65 and 4 at 2.69 Å) and 4 Sr at 3.36 Å", "Al5": "2 Au at 2.63 Å, 3 Al (2 at 2.63 and 1 at 2.65 Å) and 4 Sr at 3.36 Å"}, "lowest_mixture_of_other_formulas": [{"formula": "SrAl4", "space_group": "I4/mmm", "share_of_atoms": 0.5, "formation_energy_eV_per_atom": -0.26, "structure_is_from": "the Materials Project"}, {"formula": "SrAuAl3", "space_group": "I4mm", "share_of_atoms": 0.5, "formation_energy_eV_per_atom": -0.539, "structure_is_by_analogy": true}], "energy_above_that_mixture_meV_per_atom": 35}, "structure": {"cell": {"a": 4.367, "c": 11.392}, "sites": [["Sr", "2g", 0, 0.5, 0.2461], ["Au", "1a", 0, 0, 0], ["Al", "1b", 0.5, 0.5, 0], ["Al", "1c", 0.5, 0.5, 0.5], ["Al", "1d", 0, 0, 0.5], ["Al", "2g", 0, 0.5, 0.6382], ["Al", "2g", 0, 0.5, 0.8705]], "relaxed_in": "r²SCAN", "before_relaxation": {"source": "a calculated one from the Alexandria database", "space_group": "P-4m2", "cell": {"a": 4.391, "c": 11.387}, "sites": [["Sr", "2g", 0, 0.5, 0.2479], ["Au", "1a", 0, 0, 0], ["Al", "1b", 0.5, 0.5, 0], ["Al", "1c", 0.5, 0.5, 0.5], ["Al", "1d", 0, 0, 0.5], ["Al", "2g", 0, 0.5, 0.6382], ["Al", "2g", 0, 0.5, 0.8695]]}}, "notes_on_the_results": {"notes": ["The crystal lies 44 meV per atom above another structure of this formula, one built by analogy with a form of La₂AuGa₇, in space group P4mm. That structure has a formation energy of −0.408 eV per atom and 21.7 Å³ per atom, and is listed with 10 atoms in its primitive cell. On its own mesh of k-points, that structure's gap is zero in r²SCAN.", "The relaxed crystal is itself among the listed phases, one from Alexandria.", "No moments survive from a start with parallel spins.", "Its electrons could fill whole bands, but these overlap the next by at least 1.74 eV."]}, "run_times": {"relaxation_and_ground_state": ["The learned potential PET-MAD, first guess at the structure, which DFT may not use (10 atoms): 12 s on 4 vCPUs (AMD EPYC).", "r²SCAN single point, 4 runs (10 atoms): from 8 s (144 k-points, light settings) to 16 s (50 k-points, spin-polarised) on 4 vCPUs (AMD EPYC), summing to 53 s.", "r²SCAN relaxation (10 atoms, 196 k-points, 6 steps): 15 s on 16 vCPUs (AMD EPYC).", "r²SCAN single point with band energies (10 atoms, 196 k-points, bands at 121 k-points): 7 s on 16 vCPUs (AMD EPYC).", "r²SCAN single point with density of states (10 atoms, 147 k-points, 1,176-point k-mesh for the density of states): 8 s on 16 vCPUs (AMD EPYC).", "r²SCAN+SOC single point with density of states (10 atoms, 147 k-points, 1,176-point k-mesh for the density of states): 16 s on 16 vCPUs (AMD EPYC).", "Together these used 17 vCPU-minutes."]}}